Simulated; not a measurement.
{"formula": "Yb3H8", "space_group": "P-31m", "property": "Bader charges", "method": {"name": "r²SCAN, with Bader's analysis of the density", "program": "our DFT code", "known_error": "In our tests on over 100 crystals, our DFT code's and VASP's mean charges of an element differed by 0.01 e in the median, and by about 0.3 e at most, in perchlorates, where our DFT code's match a calculation with all the electrons."}, "notes": ["Sites are numbered by element in the order of the structure's list, and are given only where an element's atoms differ by 0.05 e or more.", "A Bader charge is not an oxidation state: in a salt it's usually smaller, and in an alloy it also counts how the atoms share the space.", "Our own script averages the atoms' charges, and gives any maximum of the density on a bond between two like atoms of a non-metal or metalloid to those atoms.", "The values leave out spin–orbit coupling.", "The remaining notes are on the crystal's structure and ground state.", "The measured crystal that matches it was made under high pressure, and may be only metastable at normal pressure.", "r²SCAN binds trivalent Yb too weakly, by about 0.6 eV for each Yb atom beyond its usual error, and divalent YbCl₂ by 0.4, in our tests against measurement. It also puts Yb's filled 4f levels too high, which narrows the gap of a compound of divalent Yb or closes it.", "r²SCAN can give a metal moments that are too large, or that the real one lacks, and can choose the wrong order."], "caution": "Some of these results are doubtful; see the notes after them.", "values": {"mean_charges_e": null}, "structure": {"cell": {"a": 6.291, "c": 9.006}, "sites": [["Yb", "1a", 0, 0, 0], ["Yb", "2c", "1/3", "2/3", 0], ["Yb", "6k", 0.3178, 0, 0.3233], ["H", "2e", 0, 0, 0.3756], ["H", "4h", "1/3", "2/3", 0.2552], ["H", "6k", 0.2521, 0, 0.8169], ["H", "6k", 0.3488, 0, 0.5742], ["H", "6k", 0.3506, 0, 0.0794]], "relaxed_in": "r²SCAN", "starting_structure": "a measured one, of the deuterated compound, from the Crystallography Open Database"}, "ground_state": {"method": "r²SCAN", "program": "our DFT code", "energy_above_hull_meV_per_atom": 22, "magnetic_order": "ferrimagnetic", "kind_of_order_is_decided_in_this_method": false}, "notes_on_the_results": {"notes": ["A run for this analysis departs from the ground state's: a moment differs by 1.22 μB. So one of the two isn't converged, or they are in different states. For that reason its figures, which follow, don't count as the crystal's values.", "Bader charges, in e, as each element's mean: Yb +1.73 and H −0.65.", "Where an element's atoms differ, their charges by site are: H1 −0.60, H2 −0.69, H3 −0.61, H4 −0.66 and H5 −0.66.", "The atoms' regions have mean volumes, in Å³, of: Yb 14.0 and H 7.6.", "The remaining notes are on the crystal's structure and ground state.", "The magnetic order is undecided, since the lowest states are too close to rank with confidence.", "In its magnetic order, a distortion shifts atoms by up to 0.01 Å, which is averaged out in the structure that is given."]}, "run_times": {"this_property": ["Our DFT code, r²SCAN single point with Bader charges, with its SCF unconverged (33 atoms, 384 k-points, spin-polarised): 26 min on 16 vCPUs (AMD EPYC).", "Our DFT code, r²SCAN single point with Bader charges (33 atoms, 384 k-points, spin-polarised): 47 min on 32 vCPUs (Intel Xeon).", "Together these used 32 vCPU-hours."]}}